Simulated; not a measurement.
{"material": "amorphous SiO₂/largely crystalline HfO₂ with an oxide layer of 75% Sr and 25% Ti", "family": "dipole layers between amorphous silica and largely crystalline hafnia", "design": {"dopant": "Ti", "codopant": "Sr", "share": 75}, "added_cations_1e14_per_cm2": {"Sr": 5.44, "Ti": 1.81}, "method": "Learned potentials made this structure. NEP89 quenched the two films, and PET-MAD relaxed them, and then, with every mass set to 25 u, melted the middle of the stack at 5000 K, held it at 3200 K for 4.5 ps, cooled it to 1400 K in 9 ps and then to 100 K, and relaxed it. r²SCAN at 500 eV (PAW, Γ point, dipole correction) then relaxed it for up to 12 steps, towards 0.12 eV/Å. Atoms tagged 0 stayed where the potentials put them, and those tagged 2 moved as one body. The undoped stacks' and crystalline oxides' values were calculated beforehand in the DFT code, with the same PAW files. A threshold shift is the vacuum step of a blank, which is the same stack with a layer of HfO₂, less this stack's.", "check_against_measurements": "This method missed its check: for six elements, differences between mean shifts were 0.32 V off, where 0.25 was allowed and predicting no change gives 0.44. That supports a large change's direction, and not its size. The other quantities are unchecked. Measured with Sr alone, in other stacks: the most negative of five caps of unknown dose (Kirsch et al., Applied Physics Letters, 2008), whose shifts were 0.25 to 0.6 V in size (Sivasubramani et al., VLSI Symposium 2007). Measured with Ti alone, in other stacks: about +0.25 V for 1 nm of its oxide (Maeng et al., Applied Physics Letters 96, 082905, 2010).", "limits": "There is no silicon channel, gate metal or fixed charge, and the layer was put at the interface by hand. The potentials have no explicit long-range electrostatics. PET-MAD's energies favour large dipoles more than r²SCAN's do, so it probably exaggerates differences between layers. The slab's free faces can set its gap. The melt's height is fixed by an assumed volume for each oxide, which the added thickness mostly repeats.", "note": "This is one small glass. Its step scatters from glass to glass by 0.6 to 1.2 V, depending on the layer, so only the mean of many is a prediction. A state's shares are as the DFT code divides it among the atoms, and another division would give other shares.", "zero_of_the_shifts": "The blank only adds HfO₂ to HfO₂, which should shift nothing, yet its vacuum step lies 0.26 ± 0.05 V from that of the stack with no layer, for an unknown cause. So the zero of these shifts is unsure by about that much, and those from the blank were mostly more negative than the measured ones.", "threshold_shift_of_all_cells_V": {"mean": -0.927, "standard_error": 0.08, "cells": 128, "mean_from_the_stack_with_no_layer": -0.662}, "r2SCAN": {"vacuum_step_hafnia_less_silica_eV": -0.451, "slab_gap_eV": 3.458, "highest_filled_state_shares": {"O": 0.91, "Si": 0.0, "Hf": 0.04, "Sr": 0.04, "Ti": 0.0}, "lowest_empty_state_shares": {"O": 0.2, "Si": 0.02, "Hf": 0.02, "Sr": 0.0, "Ti": 0.76}, "threshold_shift_V": -0.838, "largest_force_left_eV_per_angstrom": 0.087, "dopants": {"Sr": {"effective_coordination_number": 5.44, "oxygen_bond_angstrom": 2.532, "share_of_its_oxygens_on_Si": 0.52, "share_of_its_oxygens_on_Hf": 0.48}, "Ti": {"effective_coordination_number": 4.06, "oxygen_bond_angstrom": 1.863, "share_of_its_oxygens_on_Si": 0.56, "share_of_its_oxygens_on_Hf": 0.33}}, "Si_O_Si_bridges": 42, "oxygens_on_one_Si": 12, "O_O_bonds": 0}, "structure_from_the_learned_potentials": {"cell_angstrom": [10.5, 10.5, 29.0], "elements": "O O O Si O Si Si Si Si O O O Si O O Si O O Si O Si O O Si O Si O Si O Si O O O O O Si O O Si O Si O O O O O O Si O O O O O O O Si O Si Si Si Si O Si O O O O O Si O O O O Hf O Hf Hf O O O O O O O O O Hf Hf O O O Hf O Hf O O O O Hf O Hf O O O Hf O Hf Hf O O O O Hf Hf Hf O Hf Hf O Hf O O O Hf Hf Hf O O O Hf O Hf O O O O O O O O Hf O O O O O O O Sr O Sr O O Sr O O Sr O Sr Ti Sr Ti", "tags": "101001111001011111000011000010001111110101010010000100011110101101010100221221221222211121211122222122112111212212211112111122121221112121111222111111111111111111", "positions_angstrom": [[4.07, 9.65, 14.243], [8.64, 5.703, 7.621], [2.04, 9.779, 9.188], [5.654, 4.928, 6.812], [6.681, 10.021, 8.921], [6.051, 0.987, 9.231], [0.621, 2.606, 10.945], [0.458, 7.589, 11.863], [1.752, 4.898, 9.336], [6.353, 4.644, 8.258], [8.553, 8.902, 7.503], [1.108, 2.631, 12.455], [1.719, 0.686, 8.602], [9.533, 2.419, 10.611], [6.809, 2.9, 15.028], [8.89, 9.686, 11.914], [4.628, 0.698, 9.938], [10.357, 9.068, 12.336], [2.967, 1.622, 6.033], [2.766, 3.223, 5.722], [8.082, 9.222, 9.0], [2.188, 3.916, 8.091], [7.688, 7.64, 9.543], [3.387, 0.542, 13.636], [8.873, 7.211, 5.474], [7.969, 4.474, 8.468], [9.904, 9.843, 5.462], [2.728, 4.519, 6.676], [7.017, 5.192, 14.02], [0.227, 0.651, 6.003], [0.451, 7.987, 6.844], [4.494, 1.259, 5.54], [7.758, 3.154, 12.499], [8.962, 9.739, 10.242], [7.051, 6.451, 11.706], [2.522, 8.321, 9.522], [1.397, 1.647, 9.858], [5.84, 7.444, 13.915], [8.563, 2.838, 6.08], [3.151, 0.22, 12.029], [8.208, 5.837, 6.05], [8.212, 4.965, 9.98], [2.876, 1.287, 7.627], [7.033, 1.813, 10.251], [8.455, 3.114, 7.694], [5.592, 3.574, 5.946], [9.658, 6.836, 11.203], [9.53, 8.482, 6.29], [0.432, 0.506, 7.619], [6.58, 5.996, 6.003], [1.726, 0.815, 5.341], [1.492, 7.77, 10.612], [4.114, 5.325, 6.937], [0.811, 6.047, 8.63], [7.326, 1.817, 5.665], [8.236, 6.506, 10.61], [3.951, 8.605, 10.294], [4.287, 10.082, 11.068], [6.126, 6.099, 13.047], [1.43, 6.865, 7.378], [8.2, 2.046, 11.416], [1.761, 5.754, 6.227], [7.777, 3.738, 14.032], [0.856, 4.148, 10.422], [8.563, 4.352, 5.395], [4.805, 5.515, 12.388], [5.712, 1.647, 7.779], [3.024, 5.459, 10.104], [5.797, 2.002, 6.208], [7.856, 8.928, 12.888], [2.737, 7.598, 8.008], [9.898, 2.016, 5.699], [8.259, 2.885, 21.846], [9.733, 9.884, 23.23], [3.898, 0.791, 16.661], [9.734, 2.884, 23.23], [1.895, 8.134, 22.127], [6.997, 1.156, 20.018], [0.528, 4.632, 23.598], [3.008, 6.384, 21.842], [6.824, 6.656, 17.948], [5.729, 6.386, 21.649], [8.587, 1.135, 23.659], [3.336, 4.634, 23.657], [8.257, 6.387, 21.846], [2.063, 4.532, 15.978], [5.725, 2.687, 19.387], [2.913, 7.853, 18.308], [0.528, 8.135, 23.601], [9.654, 8.017, 19.589], [5.728, 9.884, 21.649], [5.855, 9.915, 19.552], [6.47, 2.106, 17.566], [0.267, 6.336, 19.626], [0.482, 2.883, 21.642], [5.777, 1.134, 23.606], [3.011, 2.884, 21.842], [8.588, 8.136, 23.659], [4.482, 2.883, 23.232], [1.723, 0.999, 20.011], [7.146, 1.135, 22.134], [3.335, 1.135, 23.656], [3.923, 6.011, 18.518], [8.624, 0.742, 12.297], [7.147, 4.635, 22.132], [6.405, 4.571, 19.812], [5.663, 6.486, 19.474], [0.372, 9.892, 19.426], [0.479, 9.883, 21.643], [1.604, 4.608, 19.902], [0.48, 6.385, 21.644], [8.589, 4.637, 23.658], [8.254, 8.163, 18.131], [7.144, 8.136, 22.136], [1.898, 4.633, 22.127], [1.385, 6.417, 17.914], [2.518, 4.566, 17.869], [2.918, 1.328, 18.367], [9.518, 4.876, 19.54], [4.479, 9.884, 23.233], [1.989, 9.908, 17.923], [9.142, 2.991, 17.966], [3.978, 3.194, 18.417], [5.627, 1.407, 15.64], [1.896, 1.135, 22.126], [9.733, 6.385, 23.23], [1.685, 8.157, 19.988], [5.777, 4.634, 23.603], [4.488, 0.932, 19.546], [4.48, 6.383, 23.233], [5.732, 2.883, 21.648], [8.458, 1.102, 17.806], [6.961, 8.152, 20.043], [9.724, 1.106, 19.554], [3.335, 8.134, 23.655], [4.524, 8.39, 19.346], [0.528, 1.135, 23.598], [1.06, 8.879, 15.477], [3.442, 8.178, 16.459], [9.597, 9.783, 17.822], [10.479, 3.032, 19.459], [3.007, 9.885, 21.843], [8.256, 9.885, 21.846], [5.776, 8.134, 23.608], [6.596, 10.294, 15.003], [4.457, 1.715, 13.984], [2.062, 0.656, 14.547], [5.589, 9.757, 11.934], [9.233, 9.48, 15.126], [9.047, 7.262, 16.578], [0.625, 6.479, 15.45], [1.088, 6.704, 13.015], [1.409, 2.742, 17.969], [7.91, 4.767, 16.909], [9.121, 1.134, 16.002], [7.025, 9.836, 17.919], [0.507, 2.517, 15.204], [9.19, 4.056, 14.732], [5.128, 6.333, 10.087], [2.559, 9.653, 15.852], [2.54, 4.748, 12.528], [5.967, 9.204, 13.659]]}, "structure_after_r2SCAN": {"cell_angstrom": [10.5, 10.5, 29.0], "elements": "O O O Si O Si Si Si Si O O O Si O O Si O O Si O Si O O Si O Si O Si O Si O O O O O Si O O Si O Si O O O O O O Si O O O O O O O Si O Si Si Si Si O Si O O O O O Si O O O O Hf O Hf Hf O O O O O O O O O Hf Hf O O O Hf O Hf O O O O Hf O Hf O O O Hf O Hf Hf O O O O Hf Hf Hf O Hf Hf O Hf O O O Hf Hf Hf O O O Hf O Hf O O O O O O O O Hf O O O O O O O Sr O Sr O O Sr O O Sr O Sr Ti Sr Ti", "tags": "101001111001011111000011000010001111110101010010000100011110101101010100221221221222211121211122222122112111212212211112111122121221112121111222111111111111111111", "positions_angstrom": [[4.17, 9.325, 13.972], [8.64, 5.703, 7.621], [2.051, 9.776, 9.177], [5.654, 4.928, 6.812], [6.681, 10.021, 8.921], [6.051, 0.981, 9.212], [0.624, 2.574, 10.904], [0.529, 7.488, 11.793], [1.752, 4.889, 9.348], [6.353, 4.644, 8.258], [8.553, 8.902, 7.503], [1.092, 2.513, 12.418], [1.719, 0.686, 8.602], [9.56, 2.351, 10.504], [6.915, 2.705, 14.885], [9.004, 9.623, 11.822], [4.626, 0.704, 9.905], [10.457, 8.984, 12.292], [2.967, 1.622, 6.033], [2.766, 3.223, 5.722], [8.082, 9.222, 9.0], [2.188, 3.916, 8.091], [7.671, 7.648, 9.554], [3.448, 0.256, 13.533], [8.873, 7.211, 5.474], [7.969, 4.474, 8.468], [9.904, 9.843, 5.462], [2.728, 4.519, 6.676], [7.185, 5.053, 13.967], [0.227, 0.651, 6.003], [0.451, 7.987, 6.844], [4.494, 1.259, 5.54], [7.806, 3.085, 12.381], [9.072, 9.714, 10.158], [7.1, 6.373, 11.688], [2.563, 8.325, 9.488], [1.448, 1.65, 9.844], [6.017, 7.297, 13.911], [8.563, 2.838, 6.08], [3.172, 0.04, 11.924], [8.208, 5.837, 6.05], [8.239, 4.949, 9.967], [2.876, 1.287, 7.627], [7.053, 1.802, 10.195], [8.455, 3.114, 7.694], [5.592, 3.574, 5.946], [9.71, 6.829, 11.089], [9.53, 8.482, 6.29], [0.432, 0.506, 7.619], [6.58, 5.996, 6.003], [1.726, 0.815, 5.341], [1.583, 7.74, 10.59], [4.114, 5.325, 6.937], [0.811, 6.047, 8.63], [7.326, 1.817, 5.665], [8.259, 6.496, 10.582], [4.032, 8.568, 10.172], [4.361, 10.012, 10.972], [6.241, 5.949, 13.045], [1.43, 6.865, 7.378], [8.246, 1.965, 11.327], [1.761, 5.754, 6.227], [7.885, 3.581, 13.932], [0.851, 4.124, 10.422], [8.563, 4.352, 5.395], [4.904, 5.371, 12.41], [5.712, 1.647, 7.779], [3.039, 5.4, 10.124], [5.797, 2.002, 6.208], [7.958, 8.773, 12.685], [2.737, 7.598, 8.008], [9.898, 2.016, 5.699], [8.501, 2.259, 21.491], [9.975, 9.258, 22.875], [4.169, 0.23, 16.395], [9.976, 2.258, 22.876], [2.137, 7.508, 21.772], [7.217, 0.538, 19.665], [0.77, 4.006, 23.243], [3.25, 5.758, 21.488], [6.991, 6.097, 17.628], [5.971, 5.76, 21.294], [8.829, 0.509, 23.304], [3.578, 4.008, 23.302], [8.499, 5.761, 21.492], [2.308, 4.003, 15.584], [5.923, 2.087, 19.095], [3.134, 7.244, 17.935], [0.77, 7.509, 23.246], [9.884, 7.397, 19.291], [5.97, 9.258, 21.294], [6.042, 9.313, 19.211], [6.75, 1.588, 17.305], [0.5, 5.72, 19.272], [0.724, 2.258, 21.288], [6.019, 0.508, 23.251], [3.253, 2.258, 21.487], [8.83, 7.51, 23.304], [4.724, 2.257, 22.878], [1.928, 0.427, 19.658], [7.388, 0.51, 21.779], [3.577, 0.509, 23.301], [4.141, 5.412, 18.143], [8.68, 0.664, 12.208], [7.389, 4.009, 21.778], [6.638, 3.972, 19.444], [5.849, 5.894, 19.138], [0.599, 9.275, 19.094], [0.721, 9.257, 21.289], [1.85, 3.994, 19.538], [0.722, 5.759, 21.289], [8.831, 4.011, 23.303], [8.446, 7.574, 17.87], [7.386, 7.51, 21.781], [2.14, 4.007, 21.772], [1.609, 5.809, 17.553], [2.762, 3.979, 17.478], [3.142, 0.748, 18.03], [9.761, 4.246, 19.15], [4.721, 9.258, 22.879], [2.198, 9.321, 17.591], [9.493, 2.323, 17.584], [4.237, 2.605, 18.023], [5.758, 1.15, 15.451], [2.138, 0.509, 21.772], [9.975, 5.759, 22.875], [1.922, 7.533, 19.627], [6.019, 4.008, 23.248], [4.693, 0.347, 19.234], [4.722, 5.757, 22.878], [5.974, 2.258, 21.294], [8.672, 0.479, 17.509], [7.172, 7.552, 19.703], [9.95, 0.484, 19.242], [3.577, 7.508, 23.3], [4.73, 7.781, 18.993], [0.77, 0.509, 23.243], [1.249, 8.247, 15.195], [3.693, 7.649, 16.119], [9.806, 9.169, 17.513], [10.768, 2.386, 19.112], [3.249, 9.259, 21.488], [8.498, 9.259, 21.491], [6.018, 7.508, 23.253], [6.71, 10.093, 14.774], [4.477, 1.462, 13.87], [2.135, 0.224, 14.459], [5.706, 9.688, 11.762], [9.427, 8.844, 14.896], [9.245, 6.648, 16.358], [0.646, 5.829, 15.19], [1.113, 6.494, 12.872], [1.672, 2.161, 17.59], [8.128, 4.134, 16.893], [9.253, 0.507, 15.676], [7.227, 9.237, 17.593], [0.533, 2.034, 14.967], [9.331, 3.777, 14.604], [5.145, 6.258, 10.12], [2.71, 9.077, 15.56], [2.673, 4.523, 12.581], [6.092, 9.025, 13.466]]}, "run_times": ["melt and quench of 2 cells with the learned potential PET-MAD, 64 runs (162 atoms): 2,042 to 5,028 s each on 4 vCPUs (AMD EPYC, Intel Xeon).", "r²SCAN relaxation, 128 runs (162 atoms): 118 to 1,230 s each on 16 vCPUs (AMD EPYC, Intel Xeon).", "HSE06 single point, 4 runs (162 atoms): 370 to 527 s each on 16 vCPUs (AMD EPYC)."]}